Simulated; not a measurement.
{"formula": "YScO3", "space_group": "Pnma", "property": "vacancy", "of": {"defect": "Sc vacancy", "ends_as": "Y on Sc's site beside a vacancy of Y", "charge": 0}, "method": {"name": "r²SCAN supercell, relaxed in a fixed cell", "program": "dft", "known_error": "In 25 pure metals the vacancy's energy was 0.3 eV from the measured one on average and up to 1.1 eV off, and five vacancies other than O's in compounds with a gap were 0.2 to 1.1 eV too low; no alloy or metallic compound was checked, and of magnetic compounds only two oxides, whose O vacancies were 0.3 and 0.9 eV too high."}, "notes": ["It is in a supercell of 80 atoms that repeats every 10.8 Å.", "In the compound the chemical potential of Sc is at most its element's, and wherever it is lower, the vacancy costs less by as much.", "Only the neutral defect was calculated, though in a crystal with a gap a charged one may cost less.", "The remaining notes are on the crystal's structure and ground state.", "The gap in r²SCAN is typically 20 to 30% too narrow, by our tests."], "caution": "Some of these results are doubtful; see the notes after them.", "structure": {"cell": {"a": 5.712, "b": 7.911, "c": 5.421}, "sites": [["Y", "4c", 0.0631, 0.25, 0.4803], ["Sc", "4a", 0, 0, 0], ["O", "4c", 0.4433, 0.25, 0.6292], ["O", "8d", 0.1939, 0.5677, 0.691]], "relaxed_in": "r²SCAN", "starting_structure": "a calculated one from the Materials Project"}, "values": {"formation_energy_with_its_atom_put_in_its_element_eV": 13.2, "the_same_with_no_atom_moved_eV": 15.57, "element_as": "hcp Sc (space group P6_3/mmc, ferromagnetic in r²SCAN, unlike the real metal; the moments lower that metal by about 40 meV per Sc atom)", "change_of_net_moment_muB": 1.0}, "ground_state": {"method": "r²SCAN", "program": "dft", "energy_above_hull_meV_per_atom": 15, "magnetic_order": "none"}, "notes_on_the_results": {"notes": ["Relaxing moves the nearest atoms: 6 O by 0.03 to 0.40 Å outwards. That counts only the distance from the site, and the whole move is up to 0.85 Å. One Y atom moves into the empty site and leaves its own, so the defect is an antisite beside a vacancy of Y. The distances that shorten by 0.4 Å or more, to under 3.6 Å, are 1 Y–Y from 5.25 to 3.23 Å, 1 O–Y from 3.37 to 2.19 Å, 1 O–Y from 5.02 to 2.24 Å, 1 O–Y from 4.90 to 2.24 Å, 1 Y–Y from 3.79 to 3.33 Å, 1 O–Y from 4.39 to 2.27 Å and 8 more, which may include new bonds.", "The crystal's gap in r²SCAN is 5.06 eV, and the vacancy leaves 1.0 empty states in it, about 0.6 eV above the valence band, and 2.0 empty states in it, about 3.9 eV above the valence band.", "Many real oxides, nitrides and halides trap a hole on one or two anions beside a cation's vacancy, and a functional without exact exchange tends to spread it. So such a vacancy's empty levels may lie much deeper in the gap, and nothing here shows that it is a shallow acceptor.", "One Y lies 6.4 Å away, about as far as the supercell reaches, yet its bond to one O, which is 4.9 Å from the defect, goes from 2.54 to 2.71 Å. So the distortion may be that of the defect and its copies together, and a lone one's may differ. Those distances are from the nearer of the moved atom's old and new sites. A learned potential (PET-OMat) gave DFT its first guess. It also pushed the atoms around this vacancy to look for other minima, and the lowest that it reached in that way led DFT to a higher form. Four further starting structures for DFT had a new bond between two of the vacancy's anions. Those gave no clearly lower form. The potential also relaxed nearby atoms of other elements into the empty site. Only its lowest result was a further starting structure for DFT, with one Y moved in from 3.3 Å away. That led to the lowest form. A form with the site still empty could persist behind a barrier, which wasn't calculated. Such a search can miss a still lower form. Also relaxed: the same site from a starting structure with bonded anions, 0.87 eV higher (its largest move is O's 1.12 Å and its shortest new contact is O–O at 1.33 Å); the same site from a pushed guess, 0.93 eV higher (its largest move is O's 1.37 Å and its shortest new contact is O–O at 1.34 Å); the same site from a starting structure with bonded anions, 0.98 eV higher (its largest move is O's 1.53 Å and its shortest new contact is O–O at 1.38 Å); the same site from a starting structure with bonded anions, 1.18 eV higher; the same site from its first guess, 1.41 eV higher. Part of that comparison is only on the relaxation's coarser k-points."]}, "run_times": {"this_property": ["The learned potential PET-OMat, relaxations of a supercell with a vacancy (79 atoms, 1 defect position): 90 s on 16 vCPUs (AMD EPYC).", "r²SCAN relaxation in a fixed cell, 13 runs (79 atoms, 8 k-points): from 19 s (5 steps) to 2.6 min (10 steps) on 16 vCPUs, summing to 19 min.", "r²SCAN relaxation in a fixed cell, 2 runs (8 k-points): 5.5 min (79 atoms, 5 steps) and 7.0 min (80 atoms, 6 steps) on 4 vCPUs (Intel Xeon).", "r²SCAN single point, 16 runs (79 atoms, spin-polarised): from 26 s (8 k-points) to 85 s (16 k-points) on 16 vCPUs (AMD EPYC), summing to 14 min.", "r²SCAN single point, 9 runs: from 8 s (20 atoms, 32 k-points) to 17 min (79 atoms, 16 k-points, spin-polarised) on 4 vCPUs, summing to 52 min.", "Together these used 13 vCPU-hours.", "Its runs, timed or not, include those on the perfect crystal, but not any shared ones behind its element's energy.", "Besides those, the learned potential PET-OMat, relaxations with an atom of another element moved into the empty site: 7 min on 16 vCPUs (Intel Xeon), for 64 vacancies at once."]}}